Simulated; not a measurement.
{"fragment": "Zr(CH3)2", "formula": "ZrC2H6", "face": "ZrSi₂(021)", "about": "Part of a network of reactions for the thermal atomic layer deposition of ZrSi2 on itself. The slab was cut from the crystal at rev-vdW-DF2's lattice (a = 3.698, b = 14.789, c = 3.674 Å), and is 8.9 Å thick, with its lowest 56% of atoms held and Si outermost. In rev-vdW-DF2 it had the lowest surface energy, by only 2.8%, of 36 endings of 9 low-index faces that aren't polar, each in its smallest cell, at chemical potentials midway between those of the film's equilibria with its two neighbouring solids. In rev-vdW-DF2's tests of this slab with Cl, CO and an adatom, a finer k-mesh than the energies' moved an energy of adsorption by up to 0.02 eV (1.3%), a wider cell (where the site was the same) by 0.03 eV (2.3%), and more held layers by 0.10 eV (7.1%), where the percentages are of those energies' mean size. By rev-vdW-DF2's static energies this ending would take up more Si even at the film's Si-poor limit, so a lone fragment here binds to a face that would probably be partly covered.", "method": "Plane-wave PAW DFT. rev-vdW-DF2 made the structures and vibrations, from starts that learned potentials proposed, and r²SCAN+rVV10, optB88-vdW and RPBE are single points on those structures. optB88-vdW is close kin to rev-vdW-DF2, so their agreement shows little, and RPBE has no dispersion, so it binds large fragments too weakly. A star marks what is adsorbed. Each fragment is alone in its cell on a clean face, where a film that grows is crowded and rough. Energies are electronic, with no zero-point energy unless they say so. The slab is Zr18Si36, with its lowest 30 atoms held, in a cell of 0.92 nm² by 25 Å, with a dipole correction. Its k-mesh is 2×2 shifted for structures and 3×3 for energies, which are extrapolated from a Gaussian smearing of 0.2 eV. Each energy had a search for lower electronic states. rev-vdW-DF2's also tested for a magnet, and the other methods have spin only where it found one. Free molecules and solids were relaxed in rev-vdW-DF2 too, in cells and meshes of their own, and each method has one cutoff for them and the slab. Atoms count as bonded within 1.22 times the sum of their covalent radii plus 0.1 Å, and hollows of different stacking aren't told apart. Wavenumbers are with the slab held still, so by the reduced mass the stretch of a bond to one of its atoms is too low, by up to about half where that atom is much the lighter.", "search": "The learned potential PET-MAD relaxed 112 starts, which were made by docking it at random sites. It then tried 64 changes to the lowest. Another learned potential relaxed 144 more starts. DFT relaxed 5 of the proposed structures.", "known_errors": ["Against 9 binding energies of H, O and small molecules on Ru, Rh and Ir, derived from measurements, the mean absolute error was 0.33 eV (29% of the mean size) in rev-vdW-DF2, 0.49 (43%) in r²SCAN+rVV10, 0.33 (29%) in optB88-vdW and 0.29 (25%) in RPBE. In rev-vdW-DF2, all of them were too strong. RPBE's error is mostly that of NH₃ and two alkanes, which it binds too weakly or not at all. In rev-vdW-DF2, 7 differences between them of over 0.2 eV (0.61 on average) were 25% off, and 100% had the right sign. So rev-vdW-DF2 missed our pass mark (0.2 eV and 25%, with differences under 50% off and 85% right in sign). Trends between faces are barely tested. No measured case had a halogen, a precursor or a large ligand, or was on Mo or a compound.", "In all 26 whole reactions that were checked against tabulated enthalpies (of metal halides, carbonyls and RuO₄), all four methods put the way from the gaseous precursor to the film too far uphill, by a mean 1.6 to 1.9 eV a molecule (47% to 57% of the mean size). Their spread doesn't show this error, and how it's shared among the steps is unknown.", "A random 75 early fragments were searched again, about three times as hard and from another seed. In rev-vdW-DF2 that found a state over 0.1 eV lower (3% of a mean formation energy) in 6 of them, by at most 0.8 eV. The larger ones among them had had about 50 to 65 starts on PET-MAD, where later ones have 112."], "first_starts_that_became_something_else_on_PET-MAD": {"Zr(CH3)* + CH3*": 5}, "formation_energy_eV": {"reaction": "Zr(solid) + 2 CH4(g) → Zr(CH3)2* + H2(g)", "rev-vdW-DF2": 0.05, "r²SCAN+rVV10": -0.11, "optB88-vdW": 0.05, "RPBE": 0.73, "range": "0.84 eV, 357% of their mean size (0.16 eV without RPBE)", "signs": "differ"}, "in_rev-vdW-DF2": {"bonded": "Zr to 3 Si and 3 Zr; C to 1 Zr", "bonds_to_the_slab_Å": {"Zr1–Si(s)": [2.59, 2.71, 2.96], "Zr1–Zr(s)": [3.15, 3.39, 3.76], "C2–Zr(s)": [2.71]}, "own_bonds_Å": {"Zr1–C2": 2.23, "C2–H3": 1.12, "C2–H4": 1.1, "C2–H5": 1.12, "Zr1–C6": 2.25, "C6–H7": 1.1, "C6–H8": 1.1, "C6–H9": 1.11}, "bader_charge_e": 0.57, "bader_charges_e": {"Zr1": 1.63, "C2": -0.57, "H3": 0.0, "H4": 0.05, "H5": -0.03, "C6": -0.5, "H7": 0.0, "H8": -0.0, "H9": -0.01}, "work_function_eV": {"clean": 4.95, "with_it": 4.51}, "d_band_centre_of_the_bonded_atoms_when_clean_eV": 1.3, "largest_move_of_a_slab_atom_Å": 0.23, "wavenumbers_cm-1": "51 65 90 101 132 152 170 241 290 353 366 446 473 495 571 1086 1132 1341 1353 1366 1374 2762 2847 2884 2970 3001 3016", "poses_and_their_eV_above_it_on_the_structures_mesh": [["Zr to 3 Si and 3 Zr; C to 1 Zr", 0.0], ["Zr to 4 Si and 2 Zr; C to 1 Si", 0.05], ["Zr to 3 Si and 3 Zr; C to 1 Zr", 0.12]], "structure_Å": "Zr1 0.00 0.00 0.98; C2 -0.34 2.07 1.72; H3 0.64 1.96 2.23; H4 -0.55 3.15 1.70; H5 -1.15 1.62 2.36; C6 0.88 -1.03 2.77; H7 1.55 -1.87 2.50; H8 1.43 -0.35 3.44; H9 0.02 -1.46 3.33; Si(s) 0.11 -0.21 -1.96; Zr(s) 2.41 -1.77 -1.31; Zr(s) -2.56 -0.70 -1.13; Zr(s) -0.45 2.43 -0.97; Si(s) 1.95 0.88 -0.47; Si(s) -0.33 -2.29 -0.43"}, "run_times": ["a search for a fragment's poses with the learned potential PET-MAD (63 atoms): 326 s on 16 vCPUs (AMD EPYC).", "relaxations with a learned potential, and not DFT (63 atoms): 22 s on one shared H100.", "rev-vdW-DF2 relaxation of a slab, 6 runs (54 to 63 atoms): 18 to 375 s each on 16 vCPUs (AMD EPYC, Intel Xeon).", "rev-vdW-DF2 single point on a slab, with a search for lower electronic states, 4 runs (54 to 63 atoms): 11 to 362 s each on 16 vCPUs (AMD EPYC, Intel Xeon).", "r²SCAN+rVV10 single point on a slab, with a search for lower electronic states, 2 runs (54 to 63 atoms): 61 to 105 s each on 16 vCPUs (AMD EPYC, Intel Xeon).", "optB88-vdW single point on a slab, with a search for lower electronic states, 2 runs (54 to 63 atoms): 24 to 50 s each on 16 vCPUs (AMD EPYC, Intel Xeon).", "RPBE single point on a slab, with a search for lower electronic states, 2 runs (54 to 63 atoms): 16 to 21 s each on 16 vCPUs (AMD EPYC, Intel Xeon).", "rev-vdW-DF2 force constants of an adsorbate by finite differences in the DFT code, 2 runs (63 atoms): 185 to 248 s each on 16 vCPUs (AMD EPYC, Intel Xeon)."]}